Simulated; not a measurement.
{"material": "amorphous Al₅₆Ca₂₃La₂₁ oxide", "family": "silicate glasses and oxynitrides", "design": {"base": "Al", "second": "La", "second_percent": 21, "third": "Ca", "third_percent": 23, "fourth": null, "fourth_percent": 0, "nitrogen": 0}, "nominal_atomic_percent": {"Al": 23.48, "Ca": 9.64, "La": 8.81, "O": 58.07}, "method": "One cell of this glass, which learned potentials quenched from the melt and DFT then relaxed. One cell's values scatter about the glass's. Springs kept the hot anions from pairing. So fast a quench leaves more disorder than a real glass has, and the composition may really crystallise or unmix. VASP then calculated the cells in r²SCAN+rVV10 at one k-point, without spin. A cell counts as relaxed if no force is over 0.15 eV/Å. A learned potential proposes how the ions follow a strain or a field, and directions in which it slides are pinned. That can leave one cell's modulus a fifth too high. The moduli are Voigt's averages, an upper bound. Neighbours are counted within 1.32 times the cation's usual distance to its three nearest anions, and their means are over the cations. The mean bond length averages each kind of bond's median. The formation energy is from the elements' crystals and molecules, whose runs had their own cutoff and k-meshes, with no correction. The electrons' responses are plain r²SCAN's. The spectrum is of independent electrons on a finer mesh, with the empty bands raised by HSE06's shift. Tauc's line is fitted where α is 30,000 to 200,000 per cm, and no gap is given where it ends well below the cells' lowest transitions. The index is at 633 nm, from ε∞ in a finite field, with that spectrum's dispersion.", "check_against_measurements": {"summary": "Against measurements on dense films and bulk glasses of oxides and oxynitrides, this method's mean error, and its root-mean-square error in a change, were: density 1% low and 5% (45 cases); Young's modulus 18% low and 21% (29 cases); index 1% high and 3% (34 cases); dielectric constant κ 3% low and 37% (76 cases); Tauc gap 13% low and 23% (31 cases, and 1 with no value). Over amorphous materials of all sorts, they were 1% high and 2% for 50 bond lengths, and 1% high and 13% for 53 coordination numbers. No formation energy or thermal conductivity was compared.", "properties": {"density": {"bar": "met", "least_change_taken_as_resolved": "12%"}, "Young's modulus": {"bar": "missed, with an error in a change of 21% (23% among films), against a bar of 11% and 64% for predicting no change", "least_change_taken_as_resolved": "26%"}, "refractive index": {"bar": "missed, with an error in a change of 4.1% among films, against a bar of 3.5% and 19% for predicting no change", "least_change_taken_as_resolved": "7%"}, "dielectric constant κ": {"bar": "missed, with an error in a change of 37% (45% among films), against a bar of 15% and 90% for predicting no change", "least_change_taken_as_resolved": "45%"}, "Tauc gap": {"bar": "missed, with an error in a change of 23%, against a bar of 9% and 39% for predicting no change", "least_change_taken_as_resolved": "26%"}, "mean bond length": {"bar": "missed, with an error in a change of 2.7% among films, against a bar of 2% and 22% for predicting no change", "least_change_taken_as_resolved": "4%"}, "mean coordination number": {"bar": "missed, with an error in a change of 13% (15% among films), against a bar of 10% and 69% for predicting no change", "least_change_taken_as_resolved": "17%"}}}, "atoms_in_the_cell": {"Al": 23, "Ca": 9, "La": 9, "O": 57}, "density_g_per_cm3": 3.916, "youngs_modulus_gpa": 97.653, "mean_coordination": 5.024, "mean_bond_length_angstrom": 2.133, "formation_energy_ev_per_atom": -3.377, "static_dielectric_constant": 12.4, "refractive_index": 1.786, "tauc_gap_ev": 5.704, "bulk_modulus_gpa": 90.749, "shear_modulus_gpa": 36.972, "electronic_dielectric_constant": 3.122, "hse06_gap_between_levels_at_gamma_ev": 5.054, "failures": [], "structure_from_the_learned_potential": {"cubic_cell_side_angstrom": 11.017, "positions_angstrom": {"Al": [[10.825, 8.677, 3.346], [0.203, 3.169, 10.722], [1.547, 0.158, 3.592], [6.522, 0.839, 6.444], [9.818, 4.078, 2.685], [3.818, 4.905, 5.387], [0.947, 6.178, 7.673], [8.874, 1.911, 8.634], [4.336, 1.217, 2.318], [7.58, 10.544, 9.229], [3.647, 7.091, 8.033], [10.462, 7.421, 0.505], [5.929, 6.573, 4.119], [8.36, 6.673, 2.579], [5.051, 5.636, 9.912], [8.35, 9.12, 1.076], [0.735, 0.783, 6.866], [5.645, 9.906, 0.127], [2.229, 0.937, 0.342], [10.214, 4.403, 8.041], [5.83, 7.052, 1.041], [1.268, 5.86, 3.235], [1.951, 5.825, 10.87]], "Ca": [[3.563, 1.285, 5.487], [6.137, 8.399, 6.85], [8.316, 4.354, 0.046], [8.149, 7.206, 9.248], [0.015, 10.378, 9.809], [6.186, 9.996, 3.579], [10.564, 3.044, 5.381], [3.744, 4.747, 2.054], [2.568, 8.681, 1.231]], "La": [[9.25, 10.262, 6.386], [9.468, 6.544, 5.812], [2.804, 3.441, 8.369], [3.51, 10.707, 8.621], [6.754, 3.004, 3.462], [5.769, 2.222, 10.581], [2.768, 8.127, 5.229], [9.417, 1.082, 1.538], [6.662, 4.295, 7.147]], "O": [[10.82, 4.999, 3.824], [0.306, 10.273, 2.755], [10.262, 6.17, 8.262], [9.106, 4.215, 6.693], [6.857, 2.407, 5.719], [3.659, 8.727, 7.422], [7.341, 7.771, 1.661], [0.934, 1.071, 5.051], [1.125, 7.401, 0.096], [5.318, 6.277, 2.497], [5.224, 8.048, 4.733], [7.304, 9.435, 10.717], [5.528, 4.979, 4.816], [8.337, 4.951, 2.346], [0.417, 10.235, 7.56], [7.692, 6.775, 4.185], [3.736, 5.82, 0.038], [2.246, 6.389, 8.86], [10.061, 3.237, 9.359], [4.804, 2.823, 1.774], [2.745, 5.397, 4.095], [8.164, 10.336, 2.294], [2.852, 10.269, 4.279], [5.199, 6.945, 8.774], [7.507, 6.529, 7.092], [8.957, 0.575, 9.905], [2.52, 1.014, 2.176], [0.813, 4.386, 7.284], [4.917, 0.557, 7.027], [4.821, 8.431, 0.566], [1.295, 7.667, 3.286], [9.887, 7.563, 2.275], [3.393, 1.727, 10.292], [6.476, 5.867, 10.891], [9.95, 8.717, 4.836], [3.669, 6.151, 6.575], [5.735, 10.893, 9.652], [4.979, 4.09, 9.11], [9.354, 6.282, 10.918], [9.869, 9.059, 0.174], [3.686, 3.39, 6.164], [2.219, 1.339, 7.534], [10.175, 1.578, 7.202], [10.281, 3.493, 1.12], [7.551, 3.108, 9.075], [0.878, 7.113, 6.24], [5.14, 0.009, 1.347], [7.667, 0.76, 7.816], [9.312, 2.603, 3.518], [1.434, 4.25, 10.217], [8.063, 9.197, 8.14], [7.533, 2.354, 1.167], [7.055, 10.393, 5.58], [5.164, 1.127, 3.839], [2.2, 10.3, 10.758], [0.588, 1.467, 10.998], [1.633, 5.356, 1.619]]}}, "structure_relaxed_by_dft": {"cubic_cell_side_angstrom": 11.005, "positions_angstrom": {"Al": [[10.817, 8.676, 3.338], [0.203, 3.156, 10.706], [1.545, 0.163, 3.577], [6.511, 0.847, 6.439], [9.815, 4.066, 2.68], [3.824, 4.905, 5.383], [0.951, 6.171, 7.668], [8.863, 1.903, 8.625], [4.331, 1.221, 2.32], [7.566, 10.525, 9.22], [3.656, 7.092, 8.027], [10.452, 7.417, 0.504], [5.945, 6.553, 4.115], [8.374, 6.652, 2.568], [5.043, 5.638, 9.908], [8.324, 9.115, 1.073], [0.723, 0.78, 6.858], [5.632, 9.891, 0.13], [2.226, 0.932, 0.34], [10.198, 4.397, 8.037], [5.836, 7.042, 1.053], [1.263, 5.864, 3.241], [1.943, 5.821, 10.859]], "Ca": [[3.552, 1.299, 5.484], [6.127, 8.389, 6.837], [8.312, 4.348, 0.043], [8.102, 7.193, 9.239], [0.022, 10.346, 9.803], [6.165, 9.98, 3.589], [10.541, 3.039, 5.379], [3.734, 4.745, 2.054], [2.57, 8.652, 1.231]], "La": [[9.23, 10.247, 6.389], [9.468, 6.54, 5.821], [2.804, 3.443, 8.363], [3.492, 10.704, 8.609], [6.747, 3.002, 3.444], [5.766, 2.211, 10.57], [2.784, 8.113, 5.21], [9.398, 1.075, 1.523], [6.647, 4.291, 7.137]], "O": [[10.806, 4.996, 3.826], [0.296, 10.274, 2.741], [10.252, 6.167, 8.253], [9.094, 4.21, 6.685], [6.863, 2.405, 5.706], [3.659, 8.726, 7.409], [7.345, 7.76, 1.671], [0.936, 1.073, 5.043], [1.121, 7.4, 0.07], [5.329, 6.247, 2.497], [5.235, 8.033, 4.719], [7.287, 9.406, 10.696], [5.535, 4.96, 4.809], [8.328, 4.931, 2.34], [0.41, 10.222, 7.558], [7.707, 6.751, 4.178], [3.728, 5.815, 0.043], [2.26, 6.369, 8.842], [10.052, 3.22, 9.346], [4.803, 2.828, 1.781], [2.751, 5.413, 4.096], [8.119, 10.343, 2.278], [2.844, 10.249, 4.262], [5.203, 6.967, 8.79], [7.491, 6.518, 7.08], [8.936, 0.568, 9.904], [2.515, 1.024, 2.171], [0.808, 4.382, 7.275], [4.904, 0.594, 7.035], [4.821, 8.421, 0.601], [1.306, 7.674, 3.277], [9.9, 7.537, 2.281], [3.381, 1.733, 10.273], [6.472, 5.857, 10.885], [9.941, 8.723, 4.83], [3.725, 6.153, 6.573], [5.727, 10.872, 9.635], [4.979, 4.1, 9.084], [9.324, 6.292, 10.912], [9.859, 9.064, 0.202], [3.689, 3.393, 6.168], [2.205, 1.343, 7.524], [10.148, 1.57, 7.198], [10.272, 3.485, 1.113], [7.548, 3.108, 9.062], [0.895, 7.091, 6.223], [5.122, 0.032, 1.32], [7.647, 0.756, 7.816], [9.303, 2.59, 3.509], [1.422, 4.252, 10.203], [8.058, 9.182, 8.134], [7.516, 2.355, 1.149], [7.03, 10.381, 5.581], [5.158, 1.118, 3.842], [2.211, 10.281, 10.749], [0.582, 1.452, 10.982], [1.623, 5.368, 1.62]]}}, "run_times": ["melt and quench on the learned potential PET-MAD-S 1.6 (with VASP's single points, to correct its pressure), 6 runs (98 to 100 atoms): 5,790 to 6,919 s each on 4 vCPUs (AMD EPYC).", "r²SCAN+rVV10 relaxation in VASP, 6 runs (98 to 100 atoms): 351 to 1,013 s each on 16 vCPUs (AMD EPYC, Intel Xeon).", "r²SCAN response to a field in VASP, 4 runs (98 to 100 atoms): 1,878 to 2,423 s each on 16 vCPUs (AMD EPYC, Intel Xeon).", "r²SCAN+rVV10 force constants in VASP, 4 runs (98 to 100 atoms): 432 to 1,011 s each on 16 vCPUs (AMD EPYC).", "r²SCAN+rVV10 elastic constants in VASP, 6 runs (98 to 100 atoms): 1,017 to 1,258 s each on 16 vCPUs (AMD EPYC, Intel Xeon).", "HSE06 levels in VASP, 4 runs (98 to 100 atoms): 153 to 319 s each on 16 vCPUs (Intel Xeon).", "r²SCAN optical spectrum in VASP, 4 runs (98 to 100 atoms): 769 to 1,324 s each on 16 vCPUs (AMD EPYC)."]}